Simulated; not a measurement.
{"formula": "Pd4Pt3Cu2", "space_group": "C2/m", "property": "electric field gradients and quadrupole couplings", "method": {"name": "r²SCAN", "program": "our DFT code", "known_error": "These runs use's own PAW data, which differ from the ground state's."}, "notes": ["The gradients are for atoms at rest. Vzz is the tensor's principal value of largest size. A coupling is the size of eQVzz/h, for the isotope's tabulated quadrupole moment Q (Stone, IAEA, INDC(NDS)-0833, 2021). A site's number counts its element's sites in the structure's order.", "Spin–orbit coupling is left out, which can move the gradients at and beside Pt. In our tests it moved some heavy elements' by next to nothing, and Bi's in Bi₂Se₃ by over half."], "caution": "Some of these results are doubtful; see the notes after them.", "values": {"sites": {"Pd1": {"Vzz_1e21_V_per_m2": 1.49, "asymmetry": 1.0, "isotope": "105Pd", "quadrupole_coupling_size_MHz": 23.7, "highest_NQR_line_MHz": 6.28}, "Pd2": {"Vzz_1e21_V_per_m2": 1.1, "asymmetry": 0.23, "isotope": "105Pd", "quadrupole_coupling_size_MHz": 17.5, "highest_NQR_line_MHz": 5.19}, "Pt1": {"Vzz_1e21_V_per_m2": -3.73, "asymmetry": 0.87, "Vzz_axis": "at 64° to its shortest bond (to Pt)"}, "Pt2": {"Vzz_1e21_V_per_m2": 5.29, "asymmetry": 0.33, "Vzz_axis": "along its bonds to Pd and Pt"}, "Cu": {"Vzz_1e21_V_per_m2": 0.39, "asymmetry": 0.11, "isotope": "63Cu", "quadrupole_coupling_size_MHz": 2.09, "highest_NQR_line_MHz": 1.05}}}, "structure": {"cell": {"a": 11.585, "b": 3.888, "c": 6.03, "beta": 108.32}, "sites": [["Pd", "4i", 0.2225, 0, 0.3245], ["Pd", "4i", 0.4459, 0, 0.6745], ["Pt", "2a", 0, 0, 0], ["Pt", "4i", 0.1143, 0, 0.6773], ["Cu", "4i", 0.3307, 0, 0.999]], "relaxed_in": "r²SCAN", "starting_structure": "a calculated one from the Alexandria database"}, "ground_state": {"method": "r²SCAN", "program": "our DFT code", "energy_above_hull_meV_per_atom": 13, "magnetic_order": "none"}, "notes_on_the_results": {"notes": ["By Löwdin's projections in our DFT code, Pt1's d orbitals hold 8.98 electrons, and dxy + dx²−y² − (dxz + dyz)/2 − dz² is −0.07, with z along the axis of Vzz; Pt2's d orbitals hold 9.05 electrons, and dxy + dx²−y² − (dxz + dyz)/2 − dz² is +0.11, with z along the axis of Vzz. These counts move charge from anions to cations, so they compare only between sites with like neighbours, and to about 0.03 electron. A positive imbalance makes Vzz more positive, but uneven p orbitals, which aren't counted, often outweigh it.", "The gradient at Pd1, Pd2, Pt1 and Pt2 is what is left of large parts that cancel. In our repeats of gradients over 0.3 × 10²¹ V/m² that passed our other checks, our DFT code's and VASP's sizes differed by over a quarter at 3 of 36 sites of Pd.", "At Pd1, Pd2 and Cu, a coarser mesh of k-points may change the gradient by up to a quarter, or by 0.04 × 10²¹ V/m² where it is small.", "We haven't compared a gradient at Pt1 and Pt2 with measurement, so the known error doesn't cover it.", "Where the asymmetry is near 1, Vzz's sign and axis say little."]}, "run_times": {"this_property": ["Our DFT code, r²SCAN single point with electric field gradients (9 atoms, 3,402 k-points): 58 s on 16 vCPUs (Intel Xeon).", "Our DFT code, r²SCAN single point with electric field gradients on a coarser k-mesh as a check (9 atoms, 1,617 k-points): 45 s on 16 vCPUs (Intel Xeon).", "Our DFT code, r²SCAN single point (9 atoms, 784 k-points): 27 s on 16 vCPUs (AMD EPYC).", "Together these used 35 vCPU-minutes."]}}